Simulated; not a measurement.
{"formula": "MgZnSe2", "space_group": "P-4m2", "property": "a dopant's or impurity's charge states, levels and formation energy", "of": {"defect": "Ni on Mg's site"}, "series": ["Guests on Mg's site in MgZnSe2 (P-4m2)", "Ni on Mg's site in different crystals"], "results": {"r²SCAN+rVV10": {"method": {"name": "r²SCAN+rVV10 supercell at one k-point, searched from several starting structures in PBEsol, corrected for its size, and set against HSE06's band edges, with the energies of the states that are stable or nearly so from a larger supercell of 96 atoms", "program": "VASP 6.6.1 for the supercells and the alignment of the band edges, and our DFT code for the host's permittivities, gap in HSE06 and competing phases, with our own scripts for the search, the relaxations and the size correction", "known_error": "As it's run here, against 45 measured levels of 3d metals on a site (19 in Si or Ge), this method was 0.21 eV off on average, or 17% of the gap (101% at worst), and mostly too high, where guessing mid-gap is 24% off. Any that it didn't find in the gap (8) count as at its edge. That missed our pass mark, since it often mistook the change from one guest to another. As it's run here, 30 levels of 3d metals were 0.19 eV from measured ones on average, or 22% of their mean depth, and mostly too high. Any that it didn't find in the gap (1) count as at its edge. The tests of the method as it's run here weren't blind: the calculation, and our rules for which values count, were refined after results on those cases had been seen, though nothing was fitted to them. With earlier builds and no larger supercell, a blind test passed our mark on 28 levels of Ti to Cu, nearly all in tetrahedral semiconductors, whose depths were 0.18 eV from measured ones on average (21% of the mean depth), though both in gaps of over 3.5 eV were 0.8 eV too high. Formation energies were checked only for 8 interstitial 3d metals in Si, and were 0.43 eV (16%) from measured ones on average, and mostly too low.", "formation_energies": "They are VASP's, all lowered by 0.06 eV, which is our DFT code's difference from it on single points at a charge of 0, each with its own elements. That is because VASP's PAW files here are lighter."}, "values": {"host_band_gap_in_HSE06_eV": 2.94, "stable_charges": [1, 0, -1], "transition_levels": [{"charges": "+1/0", "above_valence_band_eV": 0.54, "below_conduction_band_eV": 2.4}, {"charges": "0/-1", "above_valence_band_eV": 2.28, "below_conduction_band_eV": 0.67}], "formation_energy_with_fermi_level_at_valence_band_top_eV": {"+2": 0.66, "+1": 0.0, "0": 0.54, "-1": 2.82, "-2": 6.57}, "formation_energy_with_fermi_level_in_mid_gap_eV": 0.54, "growth_for_these_energies": {"favours_the_defect": "most", "chemical_potentials_from_elements_at_0_K_eV": {"Ni": 0.0, "Mg": -2.2}, "in_equilibrium_with": ["the phases into which the crystal would decompose, in its place", "solid NiSe from the Materials Project", "solid MgSe from the Materials Project"]}, "unpaired_electrons": {"+1": 3, "0": 2, "-1": 1}, "capture_of_a_carrier": {"charge_before": -1, "captures": "hole", "zero_phonon_line_eV": 2.28, "relaxation_energy_eV": 0.23, "mean_phonon_energy_meV": 25, "huang_rhys_factor": 9.3, "classical_barrier_to_nonradiative_capture_eV": 4.47, "emission_peak_if_radiative_eV": 2.04, "emission_width_at_300_K_eV": 0.27}}, "bader_charges": {"method": "Bader's partition of r²SCAN+rVV10's density in our DFT code, on VASP's structures and spins, in units of e. They are usually much smaller than formal charges.", "by_the_cell's_charge": {"+1": {"guest": 0.73, "atom_that_it_replaces": 1.65, "nearest_neighbours": [{"element": "Se", "count": 4, "mean_charge": -0.91, "in_the_perfect_crystal": -1.25}]}, "0": {"guest": 0.73, "atom_that_it_replaces": 1.65, "nearest_neighbours": [{"element": "Se", "count": 4, "mean_charge": -1.02, "in_the_perfect_crystal": -1.25}]}, "−1": {"guest": 0.45, "atom_that_it_replaces": 1.65, "nearest_neighbours": [{"element": "Se", "count": 4, "mean_charge": -1.05, "in_the_perfect_crystal": -1.25}]}}}, "second_code": {"method": "Our DFT code repeated the stable states in r²SCAN+rVV10 as single points on VASP's structures and spins, with its own PAW files and its own energies of the elements. It then searched each for a lower electronic state, with the spin free and the atoms held. The structures, the band edges, any change in a larger supercell and any hydrogen-like estimate are taken from the first calculation, so those aren't checked.", "levels_above_valence_band": {"(+1/0)": {"VASP_eV": 0.54, "dft_eV": 0.52, "difference_as_percent_of_the_gap": -0.5}, "(0/−1)": {"VASP_eV": 2.28, "dft_eV": 2.31, "difference_as_percent_of_the_gap": 1.2}}, "formation_energy_from_the_elements_in_mid_gap": {"VASP_eV": 2.8, "dft_eV": 2.74, "difference_as_percent": -2.1}, "search_by_charge": {"+1": "It found no state more than 0.05 eV lower.", "0": "It found no state more than 0.05 eV lower.", "−1": "It found no state more than 0.05 eV lower."}}}, "HSE06": {"method": {"name": "HSE06 supercell at one k-point, with the atoms relaxed from where r²SCAN+rVV10 left them after a search in PBEsol, and corrected for its size, with r²SCAN+rVV10's changes of energy in a larger supercell of 96 atoms", "program": "Our DFT code, after the semilocal runs in VASP 6.6.1, with our own scripts for the search, the relaxations and the size correction", "known_error": "As it's run here, against 45 measured levels of 3d metals on a site (19 in Si or Ge), this method was 0.18 eV off on average, or 16% of the gap (101% at worst), where guessing mid-gap is 24% off. Any that it didn't find in the gap (7) count as at its edge. That missed our pass mark, since it often mistook the change from one guest to another. As it's run here, 30 levels of 3d metals were 0.18 eV from measured ones on average, or 21% of their mean depth. Any that it didn't find in the gap (5) count as at its edge. The tests of the method as it's run here weren't blind: the calculation, and our rules for which values count, were refined after results on those cases had been seen, though nothing was fitted to them."}, "values": {"host_band_gap_eV": 2.94, "stable_charges": [1, 0, -1], "transition_levels": [{"charges": "+1/0", "above_valence_band_eV": 0.02, "below_conduction_band_eV": 2.93}, {"charges": "0/-1", "above_valence_band_eV": 2.26, "below_conduction_band_eV": 0.69}], "capture_of_a_carrier": {"charge_before": -1, "captures": "hole", "zero_phonon_line_eV": 2.26, "relaxation_energy_eV": 0.25, "mean_phonon_energy_meV": 27, "huang_rhys_factor": 9.3, "classical_barrier_to_nonradiative_capture_eV": 4.04, "emission_peak_if_radiative_eV": 2.01, "emission_width_at_300_K_eV": 0.28}}}, "DD-RSH-CAM": {"method": {"name": "DD-RSH-CAM supercell at one k-point, with the atoms relaxed from where r²SCAN+rVV10 left them after a search in PBEsol, and also from where the other hybrid did, and corrected for its size, with r²SCAN+rVV10's changes of energy in a larger supercell of 96 atoms", "program": "Our DFT code, after the semilocal runs in VASP 6.6.1, with our own scripts for the search, the relaxations and the size correction", "known_error": "As it's run here, against 42 measured levels of 3d metals on a site (19 in Si or Ge), this method was 0.23 eV off on average, or 19% of the gap (89% at worst), where guessing mid-gap is 24% off. Any that it didn't find in the gap (7) count as at its edge. That missed our pass mark, since it often mistook the change from one guest to another. It gave no value for 3 more. As it's run here, 27 levels of 3d metals were 0.44 eV from measured ones on average, or 51% of their mean depth. We count that as a miss. Any that it didn't find in the gap (7) count as at its edge. It gave no value for 3 more, which may be the harder ones. The tests of the method as it's run here weren't blind: the calculation, and our rules for which values count, were refined after results on those cases had been seen, though nothing was fitted to them."}, "values": {"stable_charges": null, "transition_levels": null}}}, "agreement": "The functionals r²SCAN+rVV10 and HSE06 agree that this defect can turn positive (a donor level) or negative (an acceptor level), and that it is stable at a charge of +1, 0 and −1. A level counts here however deep it is, and needn't dope the crystal. The defect has no settled list of charges in DD-RSH-CAM. Of the levels that can be compared, (+1/0) differs most: r²SCAN+rVV10 and HSE06 put it 18% and 1% of the way up their gaps, and differ by 17% of the gap. Levels that aren't settled in DD-RSH-CAM are left out of this comparison, and may differ more. These results aren't independent: the hybrids start from r²SCAN+rVV10's structures and spins, or from each other's, and try no other charge, and r²SCAN+rVV10 takes HSE06's band edges.", "formation_energy_from_the_elements_in_mid_gap": {"about": "The guest comes from its element at 0 K, and any atom that it replaces returns to its own, so no compound limits their chemical potentials. The Fermi level is in the middle of HSE06's gap, and each method has its own lowest charge there. The elements have r²SCAN's structures and magnetic orders in each method, but for weak moments and moves worth under 0.05 eV, and any change that r²SCAN found in a larger supercell is added in each. Unless it's noted otherwise, the r²SCAN and rev-vdW-DF2 values are VASP's, shifted by our DFT code's difference from it on single points in r²SCAN. The HSE06 value comes from the same code and supercells as its levels, with no dispersion forces. The rev-vdW-DF2 value comes from single points in VASP on r²SCAN's structures and spins, at each charge within 0.5 eV of the lowest in r²SCAN. HSE06's and rev-vdW-DF2's formation energies haven't been checked against measurements. HSE06's value rests on elemental Ni, and a hybrid is poorly suited to a magnetic metal.", "r²SCAN+rVV10": {"program": "VASP, shifted towards our DFT code", "charge": 0, "energy_eV": 2.74}, "HSE06": {"program": "our DFT code", "charge": 0, "energy_eV": 1.82, "by_charge_with_fermi_level_at_valence_band_top_eV": {"+1": 1.8, "0": 1.82, "−1": 4.08}}, "rev-vdW-DF2": {"program": "VASP, shifted towards our DFT code", "charge": 0, "energy_eV": 2.94}, "agreement": {"on_the_sign": "they agree", "spread_eV": 1.12, "spread_as_percent_of_the_mean_size": 45}}, "explaining_quantities": {"about": "These are for the first supercell, and the charges that came out stable, except those whose energy is only an estimate. Each functional relaxes from the last one's structure, and stops once it's predicted to gain under 8 meV more (16 in r²SCAN, after its first step), so distances may be a few hundredths of an Å off its own minimum, or still the last one's. One k-point can split bonds that should be equal, by as much as 6% for a soft centre in a narrow gap, and so a splitting of that size doesn't show a real distortion. A guest's move off its site may be false too. Orbitals are Kohn–Sham ones at the supercell's one k-point, which misses the band edges, and count from that functional's own valence-band top with no correction for the cell's charge, so they aren't transition levels. The nearest atoms needn't all be bonded.", "host_band_edges_on_r²SCAN+rVV10's_structure_with_the_mean_potentials_aligned": {"r²SCAN+rVV10": {"valence_band_top_eV": 0.0, "conduction_band_bottom_eV": 2.42}, "HSE06": {"valence_band_top_eV": -0.35, "conduction_band_bottom_eV": 2.6}}, "host_static_permittivity_in_r²SCAN_principal_values": [7.8, 8.1, 8.1], "r²SCAN+rVV10": {"moments_and_shares": "within VASP's atomic spheres", "nearest_atoms_of_the_replaced_atom_Å": {"Se": [2.55, 2.55, 2.55, 2.55]}, "by_charge": {"+1": {"nearest_atoms_Å": {"Se": [2.37, 2.38, 2.38, 2.38]}, "guest_off_its_site_Å": 0.01, "largest_move_of_a_host_atom_Å": 0.18, "the_cell's_moment_μB": 3, "moment_on_the_guest_μB": 1.51, "highest_filled_orbital": {"eV": -0.21, "percent_on_the_guest": 7}, "lowest_empty_orbital": {"eV": 0.5, "percent_on_the_guest": 64}}, "0": {"nearest_atoms_Å": {"Se": [2.41, 2.42, 2.43, 2.44]}, "guest_off_its_site_Å": 0.13, "largest_move_of_a_host_atom_Å": 0.2, "the_cell's_moment_μB": 2, "moment_on_the_guest_μB": 1.46, "highest_filled_orbital": {"eV": 0.2, "percent_on_the_guest": 48}, "lowest_empty_orbital": {"eV": 1.43, "percent_on_the_guest": 82}}, "-1": {"nearest_atoms_Å": {"Se": [2.4, 2.4, 2.42, 2.43]}, "guest_off_its_site_Å": 0.03, "largest_move_of_a_host_atom_Å": 0.17, "the_cell's_moment_μB": 1, "moment_on_the_guest_μB": 0.91, "highest_filled_orbital": {"eV": 2.11, "percent_on_the_guest": 88}, "lowest_empty_orbital": {"eV": 2.85, "percent_on_the_guest": 88}}}}, "HSE06": {"moments_and_shares": "Hirshfeld's and Voronoi's, in our DFT code", "nearest_atoms_of_the_replaced_atom_Å": {"Se": [2.54, 2.54, 2.54, 2.54]}, "by_charge": {"+1": {"no_atom_moved_in_this_functional": true, "nearest_atoms_Å": {"Se": [2.37, 2.37, 2.38, 2.38]}, "guest_off_its_site_Å": 0.01, "largest_move_of_a_host_atom_Å": 0.18, "the_cell's_moment_μB": 3, "moment_on_the_guest_μB": 1.7, "highest_filled_orbital": {"eV": -0.27, "percent_on_the_guest": 0}, "lowest_empty_orbital": {"eV": 1.1, "percent_on_the_guest": 48}}, "0": {"nearest_atoms_Å": {"Se": [2.43, 2.44, 2.44, 2.45]}, "guest_off_its_site_Å": 0.12, "largest_move_of_a_host_atom_Å": 0.17, "the_cell's_moment_μB": 2, "moment_on_the_guest_μB": 1.65, "highest_filled_orbital": {"eV": -0.14, "percent_on_the_guest": 10}, "lowest_empty_orbital": {"eV": 2.6, "percent_on_the_guest": 75}}, "-1": {"nearest_atoms_Å": {"Se": [2.43, 2.44, 2.44, 2.45]}, "guest_off_its_site_Å": 0.04, "largest_move_of_a_host_atom_Å": 0.14, "the_cell's_moment_μB": 1, "moment_on_the_guest_μB": 0.95, "highest_filled_orbital": {"eV": 1.46, "percent_on_the_guest": 70}, "lowest_empty_orbital": {"eV": 4.05, "percent_on_the_guest": 2}}}}, "DD-RSH-CAM": {"moments_and_shares": "Hirshfeld's and Voronoi's, in our DFT code", "nearest_atoms_of_the_replaced_atom_Å": {"Se": [2.54, 2.54, 2.54, 2.54]}, "by_charge": {"+1": {"is_settled": false, "nearest_atoms_Å": {"Se": [2.45, 2.46, 2.5, 2.51]}, "guest_off_its_site_Å": 0.02, "largest_move_of_a_host_atom_Å": 0.1, "the_cell's_moment_μB": 3, "moment_on_the_guest_μB": 1.93, "highest_filled_orbital": {"eV": -0.21, "percent_on_the_guest": 0}, "lowest_empty_orbital": {"eV": 0.57, "percent_on_the_guest": 5}}, "0": {"is_settled": false, "nearest_atoms_Å": {"Se": [2.48, 2.48, 2.48, 2.49]}, "guest_off_its_site_Å": 0.09, "largest_move_of_a_host_atom_Å": 0.1, "the_cell's_moment_μB": 2, "moment_on_the_guest_μB": 1.89, "highest_filled_orbital": {"eV": -0.22, "percent_on_the_guest": 2}, "lowest_empty_orbital": {"eV": 4.75, "percent_on_the_guest": 7}}}}}, "structure": {"host": {"relaxed_in": "r²SCAN+rVV10", "relaxed_by": "our DFT code", "cell": {"a": 4.081, "c": 5.816}, "sites": [["Mg", "1a", 0, 0, 0], ["Zn", "1c", 0.5, 0.5, 0.5], ["Se", "2g", 0, 0.5, 0.2628]], "starting_structure": "an ordered model of a disordered alloy, made by putting other elements into a structure from the Materials Project or the Crystallography Open Database and relaxing it with the learned potential PET-OMat"}, "defect_in_r²SCAN+rVV10": {"supercell_vectors_Å": [[-4.081, -8.161, -5.816], [4.081, -8.161, 5.816], [-8.161, 4.081, 5.816]], "the_16_nearest_atoms_from_the_guest_by_charge_Å": {"+1": [["Se", 1.89, 0.0, -1.43], ["Se", 0.0, -1.91, 1.41], ["Se", -1.9, 0.01, -1.43], ["Se", -0.01, 1.91, 1.42], ["Mg", -4.05, 0.02, 0.04], ["Zn", 2.05, 1.99, 2.88], ["Zn", -2.06, -2.0, 2.88], ["Mg", 4.07, -0.01, 0.01], ["Zn", 1.99, -2.06, -2.89], ["Zn", 2.06, -2.0, 2.88], ["Zn", 2.01, 2.07, -2.88], ["Zn", -2.07, 2.0, 2.89], ["Zn", -1.99, 2.07, -2.9], ["Mg", -0.01, -4.08, -0.04], ["Mg", 0.01, 4.09, -0.03], ["Zn", -2.0, -2.06, -2.9]], "0": [["Se", -1.87, -0.08, -1.53], ["Se", 0.16, 1.88, 1.51], ["Se", 0.15, -1.95, 1.45], ["Se", 2.01, -0.07, -1.39], ["Mg", -3.92, -0.04, 0.02], ["Mg", 0.12, 3.98, 0.01], ["Zn", -1.9, 1.97, 2.91], ["Zn", -1.91, 1.99, -2.9], ["Zn", -1.89, -2.05, 2.88], ["Zn", 2.11, 1.95, -2.84], ["Mg", 0.11, -4.07, 0.0], ["Zn", -1.92, -2.12, -2.93], ["Zn", 2.12, -2.07, -2.87], ["Mg", 4.14, -0.06, 0.02], ["Zn", 2.17, 1.98, 2.94], ["Zn", 2.14, -2.06, 2.91]], "-1": [["Se", 0.02, 1.89, 1.48], ["Se", 0.02, -1.9, 1.47], ["Se", -1.94, 0.0, -1.44], ["Se", 1.97, -0.01, -1.42], ["Mg", 0.02, 4.0, 0.03], ["Mg", -4.0, 0.0, 0.02], ["Mg", 0.01, -4.0, 0.03], ["Zn", -2.01, 1.98, -2.85], ["Zn", -2.01, -1.99, -2.86], ["Zn", 2.05, 1.96, -2.85], ["Zn", -1.95, -2.02, 2.89], ["Zn", -1.97, 2.02, 2.89], ["Zn", 2.06, -1.98, -2.85], ["Mg", 4.05, -0.01, 0.0], ["Zn", 2.01, 2.02, 2.89], ["Zn", 2.01, -2.03, 2.89]]}}}, "notes": {"on all the methods": ["Charges from +4 to −2 were calculated, in a supercell of 48 atoms whose images lie 10.8 Å apart. There, at one mean-value k-point, away from Γ, VASP relaxed 43 defect structures with PBEsol, and then, with r²SCAN+rVV10, the best at each charge that the defect held. A relaxation stops, often at its first step in the second functional, once it is predicted to gain under 4 meV more in the first or 8 meV in the second (16 after its first step), and that gain is counted. One that runs out of steps may have up to 50 meV left. The size correction (after Kumagai and Oba) uses a static permittivity of 7.8 to 8.1 by axis. Of the structures in PBEsol, 12 began from random distortions, at charges of +1, 0 and −1. Where PBEsol left other forms near the best there, the lowest few were relaxed in r²SCAN+rVV10 too. That stage found no clearly lower state that is counted.", "An electron that might trap itself beside it wasn't sought.", "Every value leaves out spin–orbit coupling, which in r²SCAN+rVV10 narrows the host's gap by 0.12 eV (5%).", "The host was relaxed with its symmetry kept. On a coarser k-mesh that both codes took, VASP's gap with the supercell's PAW files differs from our DFT code's in HSE06 by −0.015 eV (−0.5%), and in DD-RSH-CAM by −0.023 eV (−0.6%).", "DD-RSH-CAM's share of exact exchange comes from the electronic permittivity in r²SCAN, and wasn't made self-consistent. Fitted to the screening in the random-phase approximation on r²SCAN's bands, its inverse range is 1.19 Å⁻¹.", "The search can still miss a lower structure. In 91 settled defects of a random sample, twelve further random starting structures at each charge that they held lowered the least energy at some Fermi level by over 0.1 eV in 11, in r²SCAN's first supercell. The median of those falls was 0.4 eV (17% of the gap), and the largest 1.9 eV. Counting unstable charges too, 27 of 424 states fell by over 0.1 eV. This record's values include no such further random structures.", "To scale any error here, 0.1 eV is 3.4% of this crystal's gap in HSE06. The tests and other runs of ours that the methods' notes cite mostly used earlier builds of the programs."], "on r²SCAN+rVV10": ["Aligned by the mean electrostatic potential, HSE06's valence-band top lies 0.35 eV below r²SCAN+rVV10's, and its conduction-band bottom 0.18 eV above r²SCAN+rVV10's, whose gap is 2.42 eV with the supercell's settings. Unless it is said below, a deep level stays put while those edges move, so its depth changes by that edge's shift.", "With r²SCAN+rVV10, VASP also relaxed the states that are stable or nearly so in a larger supercell, of 96 atoms whose images lie 14.2 Å apart, and corrected them likewise. That changed their energies by −0.03 eV at +1, +0.01 eV at 0 and −0.01 eV at −1. The results include those changes, while the structures and the relaxation that follows a capture are the first cell's. Any other charge takes the change of the nearest one that was repeated. Counting from the valence-band top, the first cell alone gave (+1/0) at 0.50 eV; (0/−1) at 2.29 eV.", "At a charge of 0, with two unpaired electrons and 83% of the atoms' spin on one Ni, it has 4 Se at 2.41 to 2.44 Å, where Mg had 4 Se at 2.55 Å. At a charge of −1, with one unpaired electron and 92% of the atoms' spin on one Ni, it has 4 Se at 2.40 to 2.43 Å, where Mg had 4 Se at 2.55 Å. At a charge of +1, with three unpaired electrons and 62% of the atoms' spin on one Ni, it has 4 Se at 2.38 Å, where Mg had 4 Se at 2.55 Å.", "These energies put the crystal 29 meV per atom above its competing phases of other formulas, which is within the functional's error, so it is taken as level with them, which narrows the chemical potentials' range or fixes them.", "At a charge of −1 the defect can capture a hole from the valence-band top, which frees 2.28 eV. The atoms then move, by 2.3 amu^½ Å in mass-weighted distance, and give 0.23 eV to phonons, so the emission peaks at 2.04 eV. Of that relaxation, 0.12 eV is the correction for the cell's size, mostly for the ions' polarisation beyond it. The motion and its forces are only those within the cell. By the forces that set off that motion, the phonons' mean energy is 25 meV, and so the Huang–Rhys factor is 9.3. That makes the band 0.18 eV wide at half its height in the cold, and 0.27 eV at 300 K. The two states' parabolas cross 4.5 eV up, which is the classical barrier to capture without light. Any error in HSE06's gap passes into these energies. Stiff modes rule the phonons' mean energy, so the Huang–Rhys factor is a lower bound. This isn't the light of a transition within Ni's own d or f shells, which wasn't calculated. In our tests of an earlier version of this method in GaN, emission peaks were 0.15 to 0.9 eV too low, or 4 to 26% of its gap.", "Where Ni has a partly filled d or f shell, its levels are less sure, since r²SCAN misplaces such a shell.", "With the Fermi level at the valence-band top, the formation energy is 2.11 eV at a charge of +4 and 1.62 eV at +3. By these runs those charges are never stable, and in a larger cell the defect may not keep them.", "With the Fermi level less than 0.12 eV below the conduction-band bottom its energy is below zero, so it would form until it had pushed the Fermi level back.", "At a charge of +2, where it isn't stable, the last carriers may be the band's own, which only so small a cell holds near the defect. HSE06 often makes so wide a gap too narrow, by a few tenths of an eV or, in the widest, by over 2 eV, so levels may lie further from one edge or both than is given, and one just inside the true gap may be missed. The edges' error also passes into the formation energies of charged states, and of those with a shallow or localised carrier.", "The chemical potentials rest on energies at 0 K in r²SCAN+rVV10, by our DFT code, of the elements, the host and any competing phases, each relaxed within its symmetry and searched for lower magnetic states in small cells. Those phases were picked from lists of known and predicted crystals by earlier calculations and learned potentials' estimates, so one may have been missed. Unmeasured cells that seem to be only the host with a little of the guest weren't counted.", "The formation energy depends only on the difference between the two chemical potentials, and other pairs may give the same.", "Only the nearest neighbours are listed, so longer bonds may be left out."], "on HSE06": ["Our DFT code then relaxed the perfect cell and eight of the defect's structures in HSE06, on the same lattice but without dispersion forces. The perfect cell's atoms moved by up to 0.01 Å, which gained 0.00 eV, and the defect's structures were given the same moves beforehand. The valence-band top and the gap of 2.94 eV are HSE06's by our DFT code for the crystal's own cell, whose atoms were relaxed likewise, but on a k-mesh and with its symmetry kept. That hardly changed the gap.", "At each structure's end our DFT code searched for a lower electronic state, with the net spin free. The atoms were held in that search, so it can miss a state that is lower only once they have moved. At a charge of +4 it found a state 0.17 eV lower, with a net moment of 0.0 μB, which isn't counted, since a carrier is in a band or a wide orbital there, which gains too much by exchange with itself in so small a cell.", "With r²SCAN+rVV10, VASP also relaxed the states that are stable or nearly so in a larger supercell, of 96 atoms whose images lie 14.2 Å apart, and corrected them likewise. That changed their energies by −0.03 eV at +1, +0.01 eV at 0 and −0.01 eV at −1. HSE06 wasn't run in that cell, and its energies at those charges are given the same changes. Any other charge takes the change of the nearest one that was repeated.", "As the Fermi level rises through the gap, the defect's charge goes from +1 to 0, then −1. (+1/0) lies 0.02 eV above the valence-band top and 2.93 eV below the conduction-band bottom. (0/−1) lies 2.26 eV above the valence-band top and 0.69 eV below the conduction-band bottom.", "Counting from the valence-band top, the study from r²SCAN+rVV10's energies, in the same gap, has (+1/0) at 0.54 eV; (0/−1) at 2.28 eV.", "At a charge of 0, with two unpaired electrons and 82% of the atoms' spin on one Ni, it has 4 Se at 2.44 Å, where Mg had 4 Se at 2.55 Å. At a charge of +1, with three unpaired electrons and 57% of the atoms' spin on one Ni, it has 4 Se at 2.37 Å, where Mg had 4 Se at 2.55 Å. At a charge of −1, with one unpaired electron and 93% of the atoms' spin on one Ni, it has 4 Se at 2.44 Å, where Mg had 4 Se at 2.55 Å.", "In HSE06 some of the charge is in a band at a charge of +3, so that state is left out.", "The defect's own relaxation in HSE06 gained 0.09 eV at +4, 0.03 eV at +2, 0.00 eV at +1, 0.01 eV at 0, 0.02 eV at −1 and 0.01 eV at −2.", "At a charge of −1 the defect can capture a hole from the valence-band top, which frees 2.26 eV. The atoms then move, by 2.0 amu^½ Å in mass-weighted distance, and give 0.25 eV to phonons, so the emission peaks at 2.01 eV. Of that relaxation, 0.13 eV is the correction for the cell's size, mostly for the ions' polarisation beyond it. The motion and its forces are only those within the cell. By the forces that set off that motion, the phonons' mean energy is 27 meV, and so the Huang–Rhys factor is 9.3. That makes the band 0.19 eV wide at half its height in the cold, and 0.28 eV at 300 K. The two states' parabolas cross 4.0 eV up, which is the classical barrier to capture without light. Any error in HSE06's gap passes into these energies. Stiff modes rule the phonons' mean energy, so the Huang–Rhys factor is a lower bound. This isn't the light of a transition within Ni's own d or f shells, which wasn't calculated. This hybrid's light, as it's calculated here, wasn't checked against measurement.", "Where Ni has a partly filled d or f shell, its levels are less sure, since its starting structures and spins come from semilocal functionals, and a hybrid too can misplace such a shell.", "The level (+1/0) lies so near the valence-band top that the charge +1 may not be stable. HSE06 often makes so wide a gap too narrow, by a few tenths of an eV or, in the widest, by over 2 eV, so levels may lie further from one edge or both than is given, and one just inside the true gap may be missed.", "Only the nearest neighbours are listed, so longer bonds may be left out."], "on DD-RSH-CAM": ["Our DFT code then relaxed the perfect cell and nine of the defect's structures in DD-RSH-CAM, on the same lattice but without dispersion forces. The perfect cell's atoms moved by up to 0.02 Å, which gained 0.04 eV, and the defect's structures were given the same moves beforehand. The valence-band top and the gap of 3.75 eV are DD-RSH-CAM's by our DFT code for the crystal's own cell, whose atoms were relaxed likewise, but on a k-mesh and with its symmetry kept. That widened the gap by 0.01 eV. DD-RSH-CAM's share of exact exchange falls from 100% at short range to 19% at long range, which is the inverse of the crystal's electronic permittivity, and is half way between at 0.4 Å.", "At each structure's end our DFT code searched for a lower electronic state, with the net spin free. The atoms were held in that search, so it can miss a state that is lower only once they have moved. At a charge of −2 that search didn't finish.", "At a charge of +1 the defect was also relaxed from the structure and spin that it has in HSE06, which gave no clearly lower state that it holds tightly.", "With r²SCAN+rVV10, VASP also relaxed the states that are stable or nearly so in a larger supercell, of 96 atoms whose images lie 14.2 Å apart, and corrected them likewise. That changed their energies by −0.03 eV at +1, +0.01 eV at 0 and −0.01 eV at −1. DD-RSH-CAM wasn't run in that cell, and its energies at those charges are given the same changes. Any other charge takes the change of the nearest one that was repeated.", "Its levels in DD-RSH-CAM aren't settled, since at a charge of +1 a carrier has a wide orbital, which in so small a cell gains up to 0.3 eV too much by exchange with itself.", "Counting from the valence-band top, the study from r²SCAN+rVV10's energies, in HSE06's gap of 2.9 eV, has (+1/0) at 0.54 eV; (0/−1) at 2.28 eV. That puts (+1/0) 2.40 eV and (0/−1) 0.67 eV below HSE06's conduction-band bottom.", "These further numbers aren't settled. By DD-RSH-CAM's own states, at +4, +3, +2, +1, 0, −1 and −2, (+1/0) lies 0.04 eV above the valence-band top. The energy of so spread a hole depends on the cell. At its one k-point, the perfect crystal's highest filled level lies 0.27 eV below the valence-band top, and the hole gains up to 0.33 eV by exchange with itself."]}, "run_times": ["HSE06 single point, with a search for lower states, in our DFT code, 2 runs (48 atoms): 156 to 468 s each on 8 vCPUs (AMD EPYC).", "HSE06 relaxation, with a search for lower states, in our DFT code, 9 runs (48 atoms): 118 to 1,254 s each on 8 vCPUs (AMD EPYC, Intel Xeon).", "HSE06 band edges of the host in our DFT code, 2 runs (4 atoms): 14 to 16 s each on 16 vCPUs (Intel Xeon).", "HSE06 relaxation of the host's own cell in our DFT code (4 atoms): 27 s on 8 vCPUs (Intel Xeon).", "DD-RSH-CAM single point, with a search for lower states, in our DFT code (48 atoms): 290 s on 8 vCPUs (AMD EPYC).", "DD-RSH-CAM relaxation, with a search for lower states, in our DFT code, 10 runs (48 atoms): 184 to 4,667 s each on 8 vCPUs (AMD EPYC, Intel Xeon).", "DD-RSH-CAM band edges of the host in our DFT code, 2 runs (4 atoms): 7 to 30 s each on 16 vCPUs (AMD EPYC, Intel Xeon).", "DD-RSH-CAM relaxation of the host's own cell in our DFT code (4 atoms): 16 s on 8 vCPUs (Intel Xeon).", "HSE06 single point of a reference in our DFT code, 2 runs (1 to 2 atoms): 19 to 94 s each on 8 vCPUs (AMD EPYC).", "r²SCAN+rVV10 single point, with a search for lower states, in our DFT code, 4 runs (48 atoms): 64 to 289 s each on 8 vCPUs (AMD EPYC, Intel Xeon).", "r²SCAN+rVV10 single point of a reference in our DFT code, 2 runs (1 to 2 atoms): 5 to 14 s each on 8 vCPUs (AMD EPYC, Intel Xeon)."]}